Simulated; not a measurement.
{"formula": "VFe4", "space_group": "P4_2/m", "property": "orbital make-up of the electronic states", "method": {"name": "r²SCAN, with Löwdin's projections of the states", "program": "our DFT code", "known_error": "In our tests on 61 crystals, our DFT code and VASP agreed within 0.05 eV on a centre and 1 point on a share nine times in ten, but another choice of orbitals often changes a share by 10 to 60% of itself, and typically moves a centre by 0.1 eV, or by 0.3 for an early metal's d and 0.7 for a metal's p."}, "notes": ["Our DFT code projects the states on free atoms' orbitals, made orthogonal by Löwdin's method, and our own script averages over energy, so counts and shares are approximate.", "A shell's centre is the mean energy of the middle 80% of its filled states, over all its element's atoms, and its marks are the means around their 10% and 90% points. Its count includes its share of the bonds, so a formally empty shell has one too.", "Energies are from the Fermi level, and states are counted down to −12 eV, or −17 for V 3d. A shell may have gaps between its marks, so its centre is a mean and needn't be a level. Weight in a distant band can pull a mark far out, and the centre too.", "Densities of states are of both spins, and are converged to about 5%, except beside narrow peaks and in dips. Those at the Fermi level are averaged over about 0.1 eV, so beside a steep edge they take in its tail.", "The rest of the states lies in shells that aren't named, such as most elements' outer s, or in no orbital, as between the atoms. Most metals' empty p shells aren't projected on, so their neighbours' counts and shares take in part of that weight.", "The remaining notes are on the crystal's structure and ground state.", "r²SCAN puts the magnetic metals Cr, Fe and Co too low in energy beside many of their compounds, so one that has been made can seem unstable, most of all where that element is among its competing phases.", "r²SCAN can give a metal moments that are too large, or that the real one lacks, and can choose the wrong order."], "structure": {"cell": {"a": 6.445, "c": 5.734}, "sites": [["V", "4j", 0.2043, 0.399, 0], ["Fe", "2a", 0, 0, 0], ["Fe", "2f", 0.5, 0.5, 0.25], ["Fe", "4j", 0.3981, 0.802, 0], ["Fe", "8k", 0.0979, 0.7001, 0.2508]], "relaxed_in": "r²SCAN", "starting_structure": "a calculated one from the Open Quantum Materials Database"}, "values": {"filled_shells": {"V 3d": {"electrons_per_atom": 3.9, "centre_eV": -2.68, "lower_mark_eV": -4.5, "upper_mark_eV": -1.1}, "Fe 3d": {"electrons_per_atom": 6.8, "centre_eV": -2.66, "lower_mark_eV": -4.6, "upper_mark_eV": -1.0}}, "states_at_the_fermi_level_per_eV_per_atom": 0.37, "mean_states_per_eV_per_atom_in_ranges_from_the_fermi_level": {"−1.5 to 0 eV": 0.96, "−0.3 to 0 eV": 0.35, "0 to 0.3 eV": 0.49, "0 to 1.5 eV": 0.89}, "shares_at_the_fermi_level_percent": {"Fe 3d": 61, "V 3d": 19, "the rest": 20}, "states_at_the_fermi_level_per_eV_per_atom_of_its_element": {"V 3d": 0.36, "Fe 3d": 0.28}}, "ground_state": {"method": "r²SCAN", "program": "our DFT code", "energy_above_hull_meV_per_atom": 6, "magnetic_order": "ferrimagnetic"}, "notes_on_the_results": {"notes": ["Within 1.5 eV of the Fermi level the density of states, per eV and atom and averaged over about 0.1 eV, is highest (1.65) at −1.30 eV. Within 1.5 eV of the Fermi level it is lowest (0.34) at −0.20 eV."]}, "run_times": {"this_property": ["Our DFT code, r²SCAN single point with density of states (20 atoms, 6×6×6 k-mesh, 1,200-point k-mesh for the density of states, spin-polarised): 6.8 min on 16 vCPUs (Intel Xeon)."]}}